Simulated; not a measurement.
{"formula": "SrAg2V4O12", "space_group": "P4/nbm", "property": "pair of antisites", "of": {"defect": "Ag and Sr on each other's sites", "charge": 0}, "method": {"name": "r²SCAN supercell, relaxed in a fixed cell", "program": "dft", "known_error": "It wasn't checked against measurement; in our tests larger cells changed it by up to 0.52 eV, and may change it by more where the two atoms aren't neighbours or leave their sites."}, "notes": ["Two nearby atoms of unlike elements, from among Ag, Sr and V, were exchanged in a supercell of 76 atoms that repeats every 10.0 Å, and all atoms were relaxed in the fixed cell.", "Only the neutral defect was calculated, though in a crystal with a gap a charged one may cost less.", "The remaining notes are on the crystal's structure and ground state.", "r²SCAN puts Cu's and Ag's filled d levels too high, so such a compound's gap is typically 0.8 to 1.5 eV too narrow, and can close."], "structure": {"origin_choice": 2, "cell": {"a": 10.543, "c": 4.976}, "sites": [["Ag", "4e", 0, 0, 0], ["Sr", "2a", 0.25, 0.25, 0], ["V", "8l", 0.5332, 0.25, 0.5], ["O", "8m", 0.1336, 0.8664, 0.3458], ["O", "16n", 0.0529, 0.1796, 0.2652]], "relaxed_in": "r²SCAN", "starting_structure": "a calculated one from the Materials Project"}, "values": {"energy_to_exchange_two_nearby_atoms_eV": 1.09}, "ground_state": {"method": "r²SCAN", "program": "dft", "energy_above_hull_meV_per_atom": 0, "magnetic_order": "none"}, "notes_on_the_results": {"notes": ["The cheapest pair is Ag–Sr (3.73 Å), whose exchange takes 1.09 eV.", "The mean distance to the atoms that were nearest to each site goes from 2.46 to 2.50 Å with Sr on Ag's site (6 O) and from 2.57 to 2.56 Å with Ag on Sr's site (8 O).", "The crystal's gap in r²SCAN is 2.18 eV, and the swap leaves no level deep in it, and no free electrons or holes.", "A learned potential (PET-OMat) finds the crystal itself ready to distort, which may be its own error, so DFT started from the undistorted crystal. Other minima weren't looked for, and one may be lower. Also relaxed: Ag–V (3.64 Å), 2.71 eV higher; Sr–V (3.89 Å), 3.78 eV higher."]}, "run_times": {"this_property": ["The learned potential PET-OMat, relaxations of a supercell with an antisite pair (76 atoms, 3 defect positions): 74 s on 16 vCPUs (AMD EPYC).", "r²SCAN relaxation in a fixed cell, 4 runs (76 atoms, 8 k-points): from 30 s (6 steps) to 2.3 min (17 steps) on 16 vCPUs (AMD EPYC), summing to 5.7 min.", "r²SCAN single point, 7 runs (76 atoms): from 38 s to 60 s (both of those: 8 k-points, spin-polarised) on 16 vCPUs (AMD EPYC), summing to 5.2 min.", "r²SCAN single point, 2 runs (38 atoms): 19 s (16 k-points) and 30 s (54 k-points) on 4 vCPUs (AMD EPYC).", "Together these used 3.3 vCPU-hours.", "Its runs, timed or not, include those on the perfect crystal."]}}